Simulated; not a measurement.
{"formula": "NaPu2F6", "space_group": "I4/mmm", "property": "electric field gradients and quadrupole couplings", "method": {"name": "r²SCAN+U (U = 1 eV on Pu)", "program": "dft", "known_error": "In our tests on 74 crystals, none a known magnet or with a U, 83 quadrupole couplings lay typically 10% from the measured ones, but small ones can be far off, and in four salts with nearly degenerate d orbitals Fe's Mössbauer splittings were mostly 1.6 to 3 times too large."}, "notes": ["The gradients are for atoms at rest. Vzz is the tensor's principal value of largest size. A coupling is the size of eQVzz/h, for the isotope's tabulated quadrupole moment Q (Stone, IAEA, INDC(NDS)-0833, 2021). A site's number counts its element's sites in the structure's order.", "Spin–orbit coupling is left out, which can move the gradients at and beside Pu. In our tests it moved some heavy elements' by next to nothing, and Bi's in Bi₂Se₃ by over half.", "The remaining notes are on the crystal's structure and ground state.", "The ground state's moments on plutonium are the spins alone, without the orbital moments that spin–orbit coupling brings. The real moments on plutonium, and their order, may be quite different, and in many such metals they vanish.", "r²SCAN+U can choose the wrong magnetic order, or give one to a crystal that really has none."], "caution": "Some of these results are doubtful; see the notes after them.", "values": {"sites": {"Na": {"Vzz_1e21_V_per_m2": 0.14, "asymmetry": 0.4, "Vzz_axis": "along c", "isotope": "23Na", "quadrupole_coupling_size_MHz": 0.343, "highest_NQR_line_MHz": 0.176}, "Pu": {"Vzz_1e21_V_per_m2": null}, "F1": {"Vzz_1e21_V_per_m2": -0.24, "asymmetry": 0.13}, "F2": {"Vzz_1e21_V_per_m2": 2.07, "asymmetry": 0.49}}}, "structure": {"cell": {"a": 4.038, "c": 17.027}, "sites": [["Na", "2a", 0, 0, 0], ["Pu", "4e", 0, 0, 0.3422], ["F", "4d", 0, 0.5, 0.25], ["F", "8g", 0, 0.5, 0.0837]], "relaxed_in": "r²SCAN+U (U = 1 eV on Pu)", "starting_structure": "a calculated one from the Alexandria database"}, "ground_state": {"method": "r²SCAN+U", "program": "dft", "energy_above_hull_meV_per_atom": 37, "magnetic_order": "antiferromagnetic", "kind_of_order_is_decided_in_this_method": false}, "notes_on_the_results": {"notes": ["In 10²¹ V/m², Vzz comes out as +3.51 (asymmetry 0.53) at Pu. That isn't given as a value, since the f shell may be partly filled, and this calculation can't be relied on for which of its orbitals are filled.", "At F1 and F2, a coarser mesh of k-points may change the gradient by up to a quarter, or by 0.04 × 10²¹ V/m² where it is small.", "The gradients are those of the magnetic state, whose order, uneven filling of the orbitals or slight distortion can give a site a gradient or an asymmetry that the structure's symmetry forbids. Where it makes a site's atoms differ, the largest is given. Vzz runs from +1.71 to +2.07 at F2. An NQR line leaves out the hyperfine field of that order, which would split it.", "The remaining notes are on the crystal's structure and ground state.", "The lowest calculated mixture of competing phases rests on the fitted energy of Pu, with which that metal's compounds can be off by 1 eV for each of its atoms. Alloys and other metal-rich compounds of Pu are left out in r²SCAN+U, and one of them might lower the mixture.", "The magnetic order is undecided, since the lowest states are too close to rank with confidence.", "An order of the f orbitals strains the crystal by up to 0.7% and shifts atoms by up to 0.02 Å, which is averaged out in the structure that is given.", "The electrons with a U may settle in several states, and this is the lowest that a search found in this cell.", "The crystal comes out as a metal with its U, which suits insulators: a U favours moments, and an order of charges or orbitals that would open a gap can be missed.", "Spin–orbit coupling takes the ground state's density of states at the Fermi level from 0.63 to 0.77 per eV per atom."]}, "run_times": {"this_property": ["r²SCAN+U single point with electric field gradients, 2 runs (18 atoms, spin-polarised): 44 s (288 k-points) and 81 s (702 k-points) on 16 vCPUs (AMD EPYC)."]}}